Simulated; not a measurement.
{"formula": "Mg5Al2", "space_group": "Ibam", "property": "optical response and colour of a metal", "method": {"name": "r²SCAN", "program": "dft", "known_error": "In our tests on 21 metals, its reflectance near 633 nm missed the measured one by 4 percentage points in the median, but by 19 to 28 in copper, TiN and AuAl₂, and in an earlier test by 38 in VN."}, "notes": ["The spectrum is that of independent particles, without local fields or spin–orbit coupling. The free electrons' damping isn't calculated, but taken as 0.1 eV. The transitions between bands are smeared by 0.1 eV, and their lifetimes, which would smooth peaks and dips, are left out.", "A reflectance is a flat surface's at normal incidence, and the colour is that of its mirror reflection in daylight. They and ε are means over polarisations. The film is free-standing and has that mean ε, and the sunlight is AM1.5G. The sphere is far smaller than the wavelength, and a value for a range is a mean over photon energy.", "The lowest plasmon is taken as the first energy at which ε₁ rises through zero with an ε₂ under 2, or under 5 if that zero is sharp. The strongest peak of energy loss can lie far higher. Over 8 eV ε₁ often grazes zero, so the plasmon can be many eV wide, and another zero could have counted. Its energy hasn't been tested against measurement."], "structure": {"cell": {"a": 7.118, "b": 13.743, "c": 6.068}, "sites": [["Mg", "4a", 0, 0, 0.25], ["Mg", "8g", 0, 0.2328, 0.25], ["Mg", "8j", 0.1607, 0.4134, 0], ["Al", "8j", 0.2339, 0.6222, 0]], "relaxed_in": "r²SCAN", "starting_structure": "a calculated one, made by putting other elements into a structure from the Materials Project or the Crystallography Open Database and relaxing it with the learned potential PET-OMat"}, "values": {"unscreened_plasma_energy_of_free_electrons_eV": 5.48, "least_unscreened_plasma_energy_over_polarisations_eV": 5.22, "polarisation_of_plasmon_and_onset": "none, as they are those of the mean ε", "lowest_plasmon_eV": 12.17, "interband_onset_eV": null, "reflectance_percent": {"450 nm": 83, "550 nm": 82, "633 nm": 80, "650 nm": 80}, "permittivity_at_633_nm": {"ε1": -33, "ε2": 33}, "interband_ε2": {"0.5 eV": 61, "0.75 eV": 32, "1 eV": 38, "1.25 eV": 77, "1.5 eV": 70, "2 eV": 30, "3 eV": 7.3, "5 eV": 1.2}, "plasmonic_quality_−ε1/ε2_at_633_nm": 1.0, "colour_CIELAB": {"L*": 93, "a*": -1, "b*": -1, "C*": 1}, "sunlight_absorbed_by_an_opaque_piece_percent": 22, "daylight_through_a_10_nm_film_percent": 12, "width_of_hyperbolic_range_eV": 0.0, "absorption_of_a_small_sphere_in_water_um2_per_um3": {"400 to 700 nm": 6.4, "700 to 1350 nm": 2.0}, "mean_interband_ε2_from_800_to_2500_nm": 54}, "ground_state": {"method": "r²SCAN", "program": "dft", "energy_above_hull_meV_per_atom": 33, "magnetic_order": "none"}, "notes_on_the_results": {"notes": ["The free electrons' plasma energy is 5.48 eV (5.4 along a, 5.8 along b and 5.2 along c). The mean ε₁ first rises through zero at 0.91 eV, but with an ε₂ of 37 that is too damped to count as a plasmon. The lowest zero that is sharp, or has little loss, is the plasmon at 12.17 eV.", "Up to 8 eV, the mean ε₂ of the transitions between bands has a local peak of 85 at 1.4 eV. It is already over 1 at 0.3 eV, the lowest energy that is looked at, so no onset is given. A clear window, in which it stays under 1 just above the plasmon, is looked for only where the plasmon lies under 5 eV.", "At 633 nm, depending on the polarisation, it reflects 81% along a, 79% along b and 81% along c, a contrast of 2 points.", "The absorption of a small sphere of it in water has no strong, clear peak between 0.5 and 5 eV, but rises to 135 μm² per μm³ by 5 eV. The sphere's plasmon needs ε₁ near −3.5 and a small ε₂.", "From 0.82 eV to 1.06 eV, ε₁ is negative for one polarisation and positive for another, and that is the widest of several such stretches. But to count as hyperbolic it has to be larger in size than ε₂ in both, and no such range is 0.05 eV wide. Within that stretch it comes nearest at 0.90 eV, where ε is 0.38 + 43i along a, −22 + 39i along b and 15 + 27i along c."]}, "run_times": {"this_property": ["r²SCAN single point with independent-particle optics (14 atoms, 240 k-points, 120-point k-mesh for the optics, 144 bands, k·p interpolation between the k-points): 1.9 min on 4 vCPUs (AMD EPYC)."]}}